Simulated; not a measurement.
{"formula": "KCdRhF6", "space_group": "Imma", "property": "band gap", "method": {"name": "HSE06, without phonons or spin–orbit coupling, but for the values that name the coupling", "program": "dft", "known_error": "In our tests on 13 compounds of Ru, Rh or Os without moments, to which it gave under 2.3 eV, HSE06's gap was always wider than the measured one, by 0.35 eV on average."}, "notes": ["If this gap lies between the filled and the empty d levels of Rh, excitations within that shell can absorb light far below it."], "values": {"band_gap_eV": 3.44, "gap_type": "direct", "valence_top_at": "Γ", "conduction_bottom_at": "Γ", "least_direct_gap_eV": 3.44, "band_gap_with_spin_orbit_eV": 3.4}, "structure": {"cell": {"a": 7.461, "b": 7.525, "c": 10.837}, "sites": [["K", "4e", 0, 0.25, 0.602], ["Cd", "4c", 0.25, 0.25, 0.25], ["Rh", "4a", 0, 0, 0], ["F", "4e", 0, 0.25, 0.3531], ["F", "4e", 0, 0.25, 0.9429], ["F", "16j", 0.1933, 0.023, 0.1233]], "relaxed_in": "r²SCAN", "starting_structure": "a calculated one from the Alexandria database"}, "ground_state": {"method": "r²SCAN", "program": "dft", "energy_above_hull_meV_per_atom": 60, "band_gap_eV": 1.61, "magnetic_order": "none"}, "notes_on_the_results": {"notes": ["The gap with spin–orbit coupling is HSE06's, less the 0.04 eV that the coupling takes from the gap in r²SCAN on this structure."]}, "run_times": {"this_property": ["HSE06 single point with band energies (18 atoms, 3×3×3 k-mesh, bands at 7 k-points): 12 s on 16 vCPUs (AMD EPYC).", "r²SCAN+SOC single point with band energies (18 atoms, 3×3×3 k-mesh, with a search for the band edges over many further k-points): 9 s on 16 vCPUs (AMD EPYC).", "Together these used 5.6 vCPU-minutes.", "Of these, the runs added for a study of the band edges with spin–orbit coupling (methods run: r²SCAN+SOC) used 2.4 vCPU-minutes.", "A calculation may also rest on runs that weren't added for it."]}}